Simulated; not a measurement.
{"formula": "BiCo2BP2O10", "space_group": "P2_1/m", "property": "orbital make-up of the electronic states", "method": {"name": "r²SCAN+U (U = 2.3 eV on Co), with Löwdin's projections of the states", "program": "our DFT code", "known_error": "In our tests on eleven compounds of Cr to Ni, VASP's U, which acts on other orbitals than our DFT code's, gave the d states 1 to 9 points more of the valence edge, in one made the lowest empty state another band's, and moved the d states' centre up by up to 0.4 eV and the anion's p down by up to 0.6 in the five where those were compared, while another choice of orbitals often changes a share by 10 to 60% of itself."}, "notes": ["Our DFT code projects the states on free atoms' orbitals, made orthogonal by Löwdin's method, and our own script averages over energy, so counts and shares are approximate.", "A shell's centre is the mean energy of the middle 80% of its filled states, over all its element's atoms, and its marks are the means around their 10% and 90% points. Its count includes its share of the bonds, so a formally empty shell has one too.", "What a shell has below the lowest energy that is counted, as in the 2s bands of N, O and F, is left out, so its count can be short.", "Energies are from the valence-band top, and states are counted down to −12 eV, or −17 for Bi 6s. A shell may have gaps between its marks, so its centre is a mean and needn't be a level. Weight in a distant band can pull a mark far out, and the centre too.", "The U lowers the filled states of the shell that it acts on and raises the empty ones, so these figures depend on its size.", "The shares of the highest filled and the lowest empty state are means over any states that are degenerate with them. Those within 0.3 eV can differ, since a flatter band nearby can outweigh that state.", "The rest of the states lies in shells that aren't named, such as most elements' outer s, or in no orbital, as between the atoms. Most metals' empty p shells aren't projected on, so their neighbours' counts and shares take in part of that weight.", "These states are calculated without spin–orbit coupling, which would split Bi 6p.", "The remaining notes are on the crystal's structure and ground state.", "In our tests on oxides, the gap in r²SCAN with a U missed measured ones by 0.5 eV on average, and was about as often too wide as too narrow.", "With spin–orbit coupling a gap in r²SCAN+U is usually too narrow, so it needn't be nearer the real one than the gap without.", "r²SCAN+U can choose the wrong magnetic order, or give one to a crystal that really has none."], "caution": "The crystal's structure or ground state is in some doubt; see the notes after the results.", "values": {"filled_shells": {"Bi 6s": {"electrons_per_atom": 1.8, "centre_eV": -8.55, "lower_mark_eV": -10.8, "upper_mark_eV": -2.1}, "Bi 6p": {"electrons_per_atom": 1.3, "centre_eV": -4.31, "lower_mark_eV": -7.3, "upper_mark_eV": -1.6}, "Co 3d": {"electrons_per_atom": 7.2, "centre_eV": -2.34, "lower_mark_eV": -5.2, "upper_mark_eV": -0.3}, "B 2p": {"electrons_per_atom": 1.0, "centre_eV": -6.54, "lower_mark_eV": -9.6, "upper_mark_eV": -3.6}, "P 3p": {"electrons_per_atom": 1.1, "centre_eV": -6.1, "lower_mark_eV": -8.2, "upper_mark_eV": -3.2}, "O 2p": {"electrons_per_atom": 5.1, "centre_eV": -3.73, "lower_mark_eV": -7.6, "upper_mark_eV": -1.2}}, "shares_within_0.3_eV_of_the_valence_band_top_percent": {"Co 3d": 63, "O 2p": 34, "Bi 6p": 1, "the rest": 1}, "shares_within_0.3_eV_of_the_conduction_band_bottom_percent": {"Co 3d": 94, "O 2p": 3, "Bi 6p": 1, "the rest": 2}, "shares_of_the_highest_filled_state_percent": {"Co 3d": 65, "O 2p": 31, "Bi 6p": 1, "Bi 6s": 1, "the rest": 2}, "shares_of_the_lowest_empty_state_percent": {"Co 3d": 92, "O 2p": 4, "P 3p": 1, "the rest": 3}}, "structure": {"cell": {"a": 5.062, "b": 11.292, "c": 6.443, "beta": 108.2}, "sites": [["Bi", "2e", 0.2479, 0.25, 0.0612], ["Co", "4f", 0.1451, 0.605, 0.6601], ["B", "2e", 0.4328, 0.25, 0.5145], ["P", "4f", 0.2989, 0.5639, 0.2139], ["O", "2e", 0.1439, 0.25, 0.3596], ["O", "2e", 0.6218, 0.25, 0.3859], ["O", "4f", 0.0955, 0.5466, 0.3458], ["O", "4f", 0.145, 0.6245, 0.9953], ["O", "4f", 0.4323, 0.0524, 0.1788], ["O", "4f", 0.457, 0.1442, 0.6554]], "relaxed_in": "r²SCAN+U (U = 2.3 eV on Co)", "starting_structure": "a measured one from the Crystallography Open Database"}, "ground_state": {"method": "r²SCAN+U", "program": "our DFT code", "energy_above_hull_meV_per_atom": 0, "magnetic_order": "antiferromagnetic"}, "notes_on_the_results": {"notes": ["The remaining notes are on the crystal's structure and ground state.", "The electrons with a U may settle in several states, and this is the lowest that a search found in this cell.", "The ground state's band edges weren't searched for again with spin–orbit coupling, so its gap with that may be too wide."]}, "run_times": {"this_property": ["Our DFT code, r²SCAN+U single point with density of states (64 atoms, 36 k-points, 270-point k-mesh for the density of states, spin-polarised): 4.9 min on 16 vCPUs (AMD EPYC)."]}}